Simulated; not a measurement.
{"formula": "CaPd3O4", "space_group": "Pm-3n", "property": "Seebeck coefficient against doping and temperature", "of": {"carriers": "holes"}, "method": {"name": "Boltzmann equation at a constant relaxation time, on r²SCAN's bands with spin–orbit coupling", "program": "The DFT code and BoltzTraP2 26.3.1", "known_error": "In our tests on six undoped semimetals at 300 K, it had the wrong sign in four, and missed the measured coefficients by 9 to 177 μV/K. In later tests with the DFT code on ScAs and WSi₂, whose bands overlap by over 1 eV, it had the right signs, and missed their small coefficients by up to 7 μV/K. In our tests on 18 doped crystals with gaps under 1 eV in r²SCAN, it missed 76 measured coefficients by 24 μV/K in the median, and nine in ten by under 100."}, "notes": ["BoltzTraP2 interpolated the bands from 176 k-points that symmetry leaves distinct, and misses further points near the edges by about 1 meV.", "Each mass is that of one parabolic band with as many holes and the same conductivity or Seebeck coefficient. Those are of the holes alone, and count the undoped crystal's own among them.", "While one sign of carrier conducts, the coefficient depends on how the relaxation time changes with energy, and not on its length. The second set of values has scattering in proportion to the density of states, which in doped crystals missed measurements by more, nearly always falling short, and sometimes had the wrong sign. Among undoped semimetals it had the measured sign in CoSi, NbP, NbAs, TaAs and ScAs, but on r²SCAN's bands not in Fe₂VAl.", "Doping only moves the Fermi level in the static crystal's bands, which is crude at 10²¹ per cm³. Phonon drag and polarons are left out, and whether the crystal can be so doped or so heated isn't calculated."], "caution": "Some of these results are doubtful; see the notes after them.", "values": {"net_doping_per_cm3": [1e+18, 1e+19, 1e+20, 1e+21], "seebeck_coefficient_microvolt_per_K": {"300 K": [-9, -7, 18, 71], "600 K": [19, 21, 32, 92], "900 K": [26, 27, 34, 84]}, "seebeck_coefficient_with_scattering_by_density_of_states_microvolt_per_K": {"300 K": [8, 9, 25, 30], "600 K": [-42, -41, -31, 26], "900 K": [-61, -61, -56, -8]}, "conductivity_over_relaxation_time_1e18_per_ohm_m_s": {"300 K": [14, 14, 14, 36], "600 K": [25, 25, 25, 38], "900 K": [35, 35, 35, 43]}, "undoped_seebeck_coefficient_microvolt_per_K": {"300 K": -9, "600 K": 19, "900 K": 26}, "undoped_seebeck_coefficient_with_scattering_by_density_of_states_microvolt_per_K": {"300 K": 8, "600 K": -42, "900 K": -61}, "undoped_conductivity_over_relaxation_time_1e18_per_ohm_m_s": {"300 K": 14, "600 K": 25, "900 K": 35}, "undoped_carriers_of_each_sign_per_cm3": {"300 K": 1.9e+20, "600 K": 3.8e+20, "900 K": 6e+20}, "fermi_level_below_the_valence_band_top_eV": {"300 K": [0.05, 0.05, 0.06, 0.15], "600 K": [0.05, 0.05, 0.06, 0.14], "900 K": [0.04, 0.04, 0.05, 0.12]}, "conductivity_mass_in_electron_masses": {"300 K": [0.74, 0.74, 0.74, 0.78], "600 K": [0.82, 0.82, 0.82, 0.89], "900 K": [0.95, 0.95, 0.96, 1.0]}, "seebeck_mass_in_electron_masses": {"300 K": [2.4, 2.4, 2.4, 2.6], "600 K": [2.5, 2.5, 2.5, 2.6], "900 K": [2.5, 2.5, 2.5, 2.5]}, "highest_power_factor_over_relaxation_time_1e10_W_per_m_K2_s": {"300 K": 19, "600 K": 32, "900 K": 30}, "doping_at_that_power_factor_per_cm3": {"300 K": 9e+20, "600 K": 1e+21, "900 K": 1e+21}, "seebeck_coefficient_at_that_power_factor_microvolt_per_K": {"300 K": 75, "600 K": 92, "900 K": 84}, "overlap_of_these_bands_eV": 0.07}, "structure": {"cell": {"a": 5.762}, "sites": [["Ca", "2a", 0, 0, 0], ["Pd", "6c", 0.25, 0, 0.5], ["O", "8e", 0.25, 0.25, 0.25]], "relaxed_in": "r²SCAN", "starting_structure": "a measured one from the Crystallography Open Database"}, "ground_state": {"method": "r²SCAN", "program": "dft", "energy_above_hull_meV_per_atom": 0, "magnetic_order": "none"}, "notes_on_the_results": {"notes": ["The undoped crystal's own electrons and holes change the coefficient by 10 μV/K or more up to 10²⁰ per cm³ at 300 K, up to 10²¹ at 600 K and up to 10²¹ at 900 K, and the second set's often at heavier doping and lower temperature too. Those values, of which some even have their sign reversed, hang on the overlap, and on giving electrons and holes the same relaxation time. r²SCAN can close a real gap.", "The bands have an overlap of 0.07 eV, against an overlap of 0.11 eV without spin–orbit coupling. A narrow gap or an overlap can change much with the method, and these results with it.", "Within 0.3 eV of their top, the valence bands have maxima at Γ (one valley, shared by 2 bands) and at a point near k = (0.33, 0, 0) (6 valleys, 0.05 eV lower). Here k is in the reciprocal axes of the conventional cell. Valleys with a barrier of under 15 meV between them count as one.", "If the real crystal has a gap, even HSE06 may leave it too narrow or closed, since the structure was relaxed without one, which can move the bonds that set it.", "The undoped values hang on the overlap, and the coefficient above all on the assumption that electrons and holes have the same relaxation time. At 300, 600 and 900 K the two sets disagree even in its sign, so the bands alone don't settle it.", "The highest power factor is sought among the dopings of 10¹⁷ to 10²¹ per cm³ that give the coefficient the carriers' own sign, and leave the Fermi level within 0.5 eV of the overlap. At 600 and 900 K it is still rising at one of those limits. At 300, 600 and 900 K its coefficient is under 100 μV/K in size, so the carriers' own conduction of heat would leave a poor thermoelectric.", "The remaining notes are on the crystal's structure and ground state.", "The ground state's bands, in r²SCAN, touch or overlap only slightly, and that functional can close a real gap."]}, "run_times": {"this_property": ["r²SCAN+SOC single point with band energies, 4 runs (16 atoms, 7×7×7 k-mesh): from 19 s (bands at 23 k-points) to 46 s (bands at 97 k-points) on 16 vCPUs (AMD EPYC), summing to 2.0 min.", "BoltzTraP2, band interpolation and Boltzmann transport (16 atoms, 12 bands, 176 irreducible k-points): 8 s on 4 vCPUs (AMD EPYC).", "BoltzTraP2, band interpolation and search for valleys (16 atoms, 12 bands, 176 irreducible k-points): 5 s on 4 vCPUs (AMD EPYC).", "Together these used 33 vCPU-minutes."]}}